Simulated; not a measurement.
{"formula": "CaTe2O5", "space_group": "P2_1/c", "property": "relaxed structure and ground state", "method": {"name": "r²SCAN+D4", "program": "dft", "in_general": "The crystal is relaxed with density functional theory in a plane-wave PAW code, using r²SCAN+D4, with spin. That is r²SCAN, a meta-GGA functional, with the D4 correction for dispersion forces. DFT starts from a learned potential's guess (PET-MAD or PET-OMat) where that lies near the starting structure, and from the starting structure too where the guess goes far. A few collinear magnetic orders are tried wherever a moment survives, and the relaxation keeps the starting symmetry unless such an order lowers it. All this is at 0 K, for perfectly ordered crystals, without zero-point energy, spin–orbit coupling or a Hubbard U. D4 adds an attraction between pairs of atoms, whose strength goes by their elements, their numbers of neighbours and their estimated charges, and a term for triples. For many elements the pairs' strength can change abruptly with the number of neighbours, which put steps of up to 40 meV per atom in the energies of their measured crystals as we scaled the cells. Such steps turned up with Be, Na, Mg, K, Ca, Cr, Mn, Fe, Co, Ni, Rb, Sr, Tc, Ru, Pd, In, Sn, Cs, Ba, Eu, Re, Os, Tl and Pb, though seldom with some of them. Smaller ones, of up to about 7 meV per atom, also turned up with some of the other elements, most often Mo and W."}, "notes": ["The dispersion term of r²SCAN+D4 can change abruptly with an atom's number of neighbours. As we scaled measured crystals' cells, this put steps of up to 25 meV per atom in the energies of some with Ca. We didn't check this crystal or its elements' references for such a step. One could make its cell and energy wrong."], "structure": {"cell": {"a": 9.402, "b": 5.677, "c": 11.042, "beta": 115.04}, "sites": [["Ca", "4e", 0.0209, 0.2016, 0.1395], ["Te", "4e", 0.2643, 0.6801, 0.224], ["Te", "4e", 0.3498, 0.1469, 0.4909], ["O", "4e", 0.1173, 0.6446, 0.5876], ["O", "4e", 0.1433, 0.5072, 0.2895], ["O", "4e", 0.2028, 0.5221, 0.8464], ["O", "4e", 0.2273, 0.0926, 0.6003], ["O", "4e", 0.4792, 0.6071, 0.0921]], "relaxed_in": "r²SCAN+D4", "starting_structure": "a measured one from the Crystallography Open Database", "before_relaxation": {"space_group": "P2_1/c", "cell": {"a": 9.382, "b": 5.709, "c": 11.132, "beta": 115.11}, "sites": [["Ca", "4e", 0.0191, 0.2031, 0.139], ["Te", "4e", 0.264, 0.678, 0.2205], ["Te", "4e", 0.3491, 0.1447, 0.4904], ["O", "4e", 0.1183, 0.6442, 0.5884], ["O", "4e", 0.1455, 0.5105, 0.2882], ["O", "4e", 0.203, 0.5176, 0.8467], ["O", "4e", 0.2264, 0.0903, 0.5982], ["O", "4e", 0.4774, 0.6062, 0.0903]]}}, "values": {"volume_Å3_per_atom": 16.69, "density_g_per_cm3": 4.67, "formation_energy_eV_per_atom": -1.791, "band_gap_eV": 3.83, "least_direct_gap_eV": 3.91, "magnetic_order": "none"}, "measured": ["Measured at an unlisted temperature: a = 9.382 Å, b = 5.709 Å, c = 11.132 Å and β = 115.11° (Weil and Stöger, Acta Crystallographica C, 2008; COD 2016767). The relaxed volume is 1.1% smaller. In the measured cell, the relaxed fractional coordinates put every atom within 0.04 Å of its measured place."], "notes_on_the_results": {"notes": ["Relaxed CaTe₂O₅: space group P2_1/c, 32 atoms in the primitive cell, 16.69 Å³ per atom, 4.67 g/cm³", "Neighbours: Ca has 7 O at 2.29 to 2.68 Å. Te1 has 4 O (3 at 1.85 to 2.00 and 1 at 2.38 Å). Te2 has 4 O at 1.87 to 2.17 Å. O1 and O2 have 1 Te at 1.85 to 1.87 Å and 2 Ca at 2.29 to 2.34 Å. O3 has 2 Te at 1.87 and 2.38 Å and 2 Ca at 2.54 and 2.68 Å. O4 has 2 Te at 2.00 and 2.01 Å (123° apart) and 1 Ca at 2.46 Å. O5 has 2 Te at 1.91 and 2.17 Å (103° apart). The shortest Ca–Ca distance is 3.72 Å.", "Formation energy: −1.791 eV per atom, from fcc Ca (space group Fm-3m), trigonal Te (space group P3_121) and O₂ molecules.", "Magnetism: no moments survive from a start with parallel spins.", "Band gap (r²SCAN+D4): 3.83 eV, indirect, from a point near k = (0.5, 0.25, 0) to Γ. The least direct gap is 3.91 eV, at Γ. Here k is in the reciprocal axes of the conventional cell."]}, "run_times": {"this_calculation": ["The learned potential PET-MAD, first guess at the structure, which DFT may not use (32 atoms): 17 s on 4 vCPUs (AMD EPYC).", "r²SCAN+D4 single point, 2 runs (32 atoms): 19 s (96 k-points) and 27 s (16 k-points, spin-polarised) on 16 vCPUs (Intel Xeon).", "r²SCAN+D4 relaxation (32 atoms, 16 k-points, 8 steps): 12 s on 16 vCPUs (AMD EPYC).", "r²SCAN+D4 single point with band energies, 3 runs (32 atoms, 24 k-points): from 10 s (bands at 15 k-points) to 59 s (bands at 56 k-points) on 16 vCPUs (AMD EPYC), summing to 86 s.", "Together these used 40 vCPU-minutes."]}}